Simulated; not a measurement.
{"formula": "Fe2Al", "space_group": "C2/m", "property": "relaxed structure and formation energy", "method": {"name": "r²SCAN", "program": "dft", "known_error": "On magnetic metals in our tests, it missed measured formation enthalpies by 0.08 eV per atom and volumes by 2% on average. Its competing phases and elements may have used any of our builds. Put on one zero, their energies agreed within 0.13 meV per atom in nine of ten, but about one magnetic run in fifty ended in another state."}, "notes": ["A learned potential took the relaxation's first steps, and DFT finished it. No distortion of lower symmetry was looked for, except any that an order of spins or orbitals brings, so the crystal may be unstable against one.", "The hull is built from a list of measured and predicted phases of these elements, in the same method. Most of those were relaxed by a learned potential and then loosely by DFT, which in a few left the potential's cell as it was.", "In our tests the cohesive energies of 22 transition metals missed by 0.4 eV per atom on average, and a compound carries its elements' errors in proportion.", "The states at the Fermi level are averaged over about 0.1 eV.", "A label such as Fe1 counts that element's sites, in the structure's order.", "The formation energy is relative to ferromagnetic bcc Fe and fcc Al.", "r²SCAN puts the magnetic metals Cr, Fe and Co too low in energy beside many of their compounds, so one that has been made can seem unstable, most of all where that element is among its competing phases. In our tests, the formation energies of CoSb, Co₂P, Zr₂Co, HfCo₂, FeGe, FeSi and Cr₃Si lay about 0.1 to 0.2 eV per atom above measured ones, but those of Pt's alloys with Cr or Fe (CrPt₃, FePt, FePt₃ and Fe₃Pt) lay about as far below.", "r²SCAN can give a metal moments that are too large, or that the real one lacks, and can choose the wrong order."], "values": {"formation_energy_eV_per_atom": -0.175, "energy_above_hull_meV_per_atom": 52, "cohesive_energy_eV_per_atom": 4.48, "band_gap_eV": 0.0, "states_at_fermi_level_per_eV_per_atom": 0.48, "unenhanced_sommerfeld_coefficient_mJ_per_K2_per_mol_of_atoms": 1.14, "density_g_per_cm3": 6.13, "volume_Å3_per_atom": 12.51, "magnetic_order": "ferromagnetic", "kind_of_order_is_decided_in_this_method": true, "net_moment_μB_per_formula_unit": 5.02, "dimensions_of_bonding": 3, "is_polar": false, "nearest_neighbours_Å": {"Fe–Fe": 2.47, "Fe–Al": 2.55}, "neighbours": {"Fe1": "6 Fe at 2.47 to 2.91 Å and 5 Al (4 at 2.55 and 1 at 2.89 Å)", "Fe2": "7 Fe at 2.47 to 2.84 Å and 4 Al (2 at 2.55, 1 at 2.64 and 1 at 2.92 Å)", "Al": "9 Fe at 2.55 to 2.92 Å and 3 Al (2 at 2.72 and 1 at 2.83 Å)"}, "lowest_mixture_of_other_formulas": [{"formula": "Fe3Al", "space_group": "R-3m", "share_of_atoms": 0.741, "formation_energy_eV_per_atom": -0.188, "structure_is_from": "our own calculations"}, {"formula": "Fe3Al4", "space_group": "C2/m", "share_of_atoms": 0.259, "formation_energy_eV_per_atom": -0.251, "structure_is_by_analogy": true}], "energy_above_that_mixture_meV_per_atom": 29}, "structure": {"cell": {"a": 9.232, "b": 3.084, "c": 5.557, "beta": 108.35}, "sites": [["Fe", "4i", 0.0089, 0, 0.243], ["Fe", "4i", 0.338, 0, 0.9267], ["Al", "4i", 0.3386, 0, 0.4011]], "relaxed_in": "r²SCAN", "before_relaxation": {"source": "a calculated one from the Alexandria database", "space_group": "C2/m", "cell": {"a": 9.249, "b": 2.98, "c": 5.68, "beta": 109.22}, "sites": [["Fe", "4i", 0.0113, 0, 0.2452], ["Fe", "4i", 0.3392, 0, 0.9281], ["Al", "4i", 0.3396, 0, 0.3979]]}}, "notes_on_the_results": {"notes": ["The crystal lies 52 meV per atom above another structure of this formula, one from Alexandria in space group P-3m1. That structure has a formation energy of −0.227 eV per atom and 12.3 Å³ per atom, and is listed with 3 atoms in its primitive cell. On its own mesh of k-points, that structure's gap is zero in r²SCAN."]}, "run_times": {"relaxation_and_ground_state": ["The learned potential PET-OMat, first guess at the structure, which DFT may not use (6 atoms): 8 s on 4 vCPUs (Intel Xeon).", "r²SCAN single point, 2 runs (6 atoms): 8 s (135 k-points, spin-polarised) and 9 s (720 k-points, light settings) on 4 vCPUs (AMD EPYC).", "r²SCAN single point, 29 runs (spin-polarised): from 6 s (6 atoms, 720 k-points, light settings) to 14 s (12 atoms, 576 k-points) on 16 vCPUs (AMD EPYC), summing to 4.8 min.", "r²SCAN relaxation, 5 runs (spin-polarised): from 14 s (6 atoms, 525 k-points, 8 steps) to 34 s (12 atoms, 280 k-points, 8 steps) on 16 vCPUs (AMD EPYC), summing to 1.7 min.", "r²SCAN single point with band energies, 2 runs (6 atoms, 1,152 k-points, bands at 399 k-points, spin-polarised): 17 to 22 s each on 16 vCPUs (AMD EPYC).", "Together these used 1.9 vCPU-hours."]}}